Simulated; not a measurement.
{"formula": "NaLiRuF6", "space_group": "C2/c", "property": "refractive index and optical absorption", "method": {"name": "r²SCAN by independent particles, moved to HSE06's gap, without excitons, local fields, phonons or spin–orbit coupling", "program": "dft", "known_error": "We have no test on magnets, and in our tests on 54 other crystals with direct gaps over 1.2 eV, it missed the refractive index measured below the gap by 3% on average."}, "notes": ["The onsets share the error of HSE06's gap. In our one test on a magnet of a 4d or 5d metal HSE06's gap was about 2 eV wider than the measured one, and in 44 magnetic insulators of 3d metals it missed by 0.7 eV on average.", "Coordinates of k are in the reciprocal axes of the conventional cell.", "The remaining notes are on the crystal's structure and ground state.", "r²SCAN can choose the wrong magnetic order, or give one to a crystal that really has none."], "caution": "Some of these results are doubtful; see the notes after them.", "values": {"refractive_index_at_long_wavelengths": 1.56, "electronic_permittivity": 2.42, "refractive_index_at_589_nm": 1.59, "refractive_index_at_589_nm_by_polarisation": {"at 15° from c": 1.55, "at 16° from a": 1.6, "at 5° from b": 1.6}, "birefringence_at_long_wavelengths": 0.044, "birefringence_at_589_nm": 0.049, "abbe_number": null, "onset_of_direct_absorption_at_1_per_μm_eV": 2.55, "onset_above_band_gap_eV": 0.02, "onset_of_direct_absorption_at_10_per_μm_eV": 6.12, "direct_absorption_at_589_nm_per_μm": 0, "efficiency_of_an_ideal_solar_cell_0.5_μm_thick_by_direct_absorption_percent": 3.9}, "structure": {"cell": {"a": 5.125, "b": 9.053, "c": 9.724, "beta": 90.29}, "sites": [["Na", "4a", 0, 0, 0], ["Li", "4e", 0, 0.3446, 0.25], ["Ru", "4e", 0, 0.6703, 0.25], ["F", "8f", 0.1456, 0.4892, 0.641], ["F", "8f", 0.172, 0.1771, 0.6425], ["F", "8f", 0.192, 0.1775, 0.1415]], "relaxed_in": "r²SCAN", "starting_structure": "a calculated one from the Alexandria database"}, "ground_state": {"method": "r²SCAN", "program": "dft", "energy_above_hull_meV_per_atom": 10, "magnetic_order": "ferromagnetic", "kind_of_order_is_decided_in_this_method": false}, "notes_on_the_results": {"notes": ["Every transition is moved up by 1.86 eV, which makes the least direct gap 2.55 eV, as in HSE06. That is also its band gap, to within 0.02 eV.", "The transition across r²SCAN's least direct gap, at the zone-boundary point k = (0.5, 0.5, −0.5), is forbidden or nearly so: its Kane energy 2|p|²/m is under 0.01 eV. No transition at that point up to 3.0 eV higher has a mean Kane energy of 1 eV.", "The polarisations' onsets lie close together: their spread, from where one reaches 1 per μm to where all do, is 0.02 eV.", "Up to 10 eV, the mean ε₂, smoothed by 0.1 eV, has peaks of 2.6 at 6.8 eV, 0.56 at 7.7 eV and 3.9 at 9.2 eV.", "The mean index rises by 0.1436 from 656 to 486 nm, for an Abbe number of 4.1, which doesn't count, since the crystal absorbs at or near those wavelengths.", "Sunlight (AM1.5G) offers 5.7 mA/cm² above the band gap of 2.54 eV, of which a film 500 nm thick on a mirror, with no reflection at its front, absorbs 1.9. With only the radiative loss of a perfect absorber with that gap, a film's efficiency would be 3.9%. That is as uncertain as the absorption near the edge.", "The shift exceeds the gap that it corrects, so the strength of the absorption near the edge is uncertain. Where that absorption is strong, the index is uncertain too, even at long wavelengths. In a magnet one shift for all transitions is crude, and those within an ion's own shell, which colour many such crystals, are missing.", "The remaining notes are on the crystal's structure and ground state.", "The crystal's relaxation began in space group P-31c with 18 atoms in the primitive cell, and didn't keep that symmetry.", "The magnetic order is undecided, since the lowest states are too close to rank with confidence.", "Without a U, the gap in r²SCAN of a compound with moments on an open d shell can be several times too narrow.", "The ground state leaves out spin–orbit coupling, which is strong on Ru, and can change or remove the moments, and with them the order and any gap."]}, "run_times": {"this_property": ["HSE06 single point with band energies (18 atoms, 32 k-points, bands at 5 k-points, spin-polarised): 40 s on 16 vCPUs (AMD EPYC).", "r²SCAN single point with independent-particle optics (18 atoms, 160 k-points, 40-point k-mesh for the optics, 133 bands, k·p interpolation between the k-points, spin-polarised): 42 s on 16 vCPUs (Intel Xeon).", "r²SCAN single point with independent-particle optics (18 atoms, 160 k-points, 1 k-point for the optics, 33 empty bands, spin-polarised): 54 s on 16 vCPUs (Intel Xeon).", "Together these used 36 vCPU-minutes."]}}